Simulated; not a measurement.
{"formula": "YZnAsO", "space_group": "P4/nmm", "property": "Seebeck coefficient against doping and temperature", "of": {"carriers": "holes"}, "method": {"name": "Boltzmann equation at a constant relaxation time, on r²SCAN's bands with spin–orbit coupling", "program": "The DFT code and BoltzTraP2 26.3.1", "known_error": "In our only tests with gaps over 1 eV in r²SCAN, on three oxides and TiCoSb, whose gaps reach 2.2 eV, it fell short of all 14 measured coefficients, typically by a third. Our checks add no k-points between the lines that a note describes, so a value can occasionally be off by several times what they show, above all where many bands cross near an edge, as in a supercell."}, "notes": ["Each mass is that of one parabolic band with as many holes and the same conductivity or Seebeck coefficient.", "The values without an axis are for grains of all orientations side by side.", "While one sign of carrier conducts, the coefficient depends on how the relaxation time changes with energy, and not on its length. The second set of values has scattering in proportion to the density of states, which in doped crystals missed measurements by more, nearly always falling short, and sometimes had the wrong sign.", "The highest power factor is sought among the dopings of 10¹⁷ to 10²¹ per cm³ that give the coefficient the carriers' own sign, and leave the Fermi level within 0.5 eV of the gap.", "Doping only moves the Fermi level in the static crystal's bands, which is crude at 10²¹ per cm³. Phonon drag and polarons are left out, and whether the crystal can be so doped or so heated isn't calculated.", "The remaining notes are on the crystal's structure and ground state.", "The gap in r²SCAN is typically 20 to 30% too narrow, by our tests."], "values": {"net_doping_per_cm3": [1e+18, 1e+19, 1e+20, 1e+21], "seebeck_coefficient_microvolt_per_K": {"300 K": [537, 349, 192, 60], "600 K": [666, 469, 277, 104], "900 K": [716, 518, 322, 134]}, "seebeck_coefficient_with_scattering_by_density_of_states_microvolt_per_K": {"300 K": [384, 198, 88, 47], "600 K": [551, 356, 189, 90], "900 K": [644, 447, 262, 121]}, "seebeck_coefficient_by_axis_microvolt_per_K": {"a": {"300 K": [538, 351, 194, 63], "600 K": [670, 472, 280, 107], "900 K": [719, 521, 325, 136]}, "c": {"300 K": [522, 333, 168, 2], "600 K": [614, 416, 221, 22], "900 K": [644, 448, 250, 45]}}, "conductivity_over_relaxation_time_1e18_per_ohm_m_s": {"300 K": [0.057, 0.57, 5.6, 51], "600 K": [0.054, 0.54, 5.3, 50], "900 K": [0.052, 0.52, 5.1, 49]}, "conductivity_over_relaxation_time_by_axis_1e18_per_ohm_m_s": {"a": {"300 K": [0.079, 0.79, 7.7, 74], "600 K": [0.076, 0.76, 7.6, 73], "900 K": [0.074, 0.74, 7.4, 71]}, "c": {"300 K": [0.013, 0.13, 1.2, 5.7], "600 K": [0.0095, 0.095, 0.89, 4.6], "900 K": [0.0068, 0.068, 0.64, 3.6]}}, "undoped_seebeck_coefficient_microvolt_per_K": {"900 K": 179}, "undoped_seebeck_coefficient_with_scattering_by_density_of_states_microvolt_per_K": {"900 K": 495}, "undoped_seebeck_coefficient_by_axis_microvolt_per_K": {"a": {"900 K": 266}, "c": {"900 K": -563}}, "undoped_conductivity_over_relaxation_time_1e18_per_ohm_m_s": {"900 K": 0.0016}, "undoped_conductivity_over_relaxation_time_by_axis_1e18_per_ohm_m_s": {"a": {"900 K": 0.0022}, "c": {"900 K": 0.00051}}, "undoped_carriers_of_each_sign_per_cm3": {"900 K": 1.9e+16}, "fermi_level_below_the_valence_band_top_eV": {"300 K": [-0.07, -0.01, 0.07, 0.21], "600 K": [-0.23, -0.11, 0.01, 0.2], "900 K": [-0.42, -0.24, -0.05, 0.18]}, "conductivity_mass_in_electron_masses": {"300 K": [0.49, 0.5, 0.51, 0.55], "600 K": [0.52, 0.52, 0.53, 0.56], "900 K": [0.55, 0.55, 0.55, 0.58]}, "seebeck_mass_in_electron_masses": {"300 K": [1.4, 1.5, 1.9, 2.1], "600 K": [1.9, 1.9, 2.0, 1.9], "900 K": [1.9, 1.9, 1.9, 1.7]}, "highest_power_factor_over_relaxation_time_1e10_W_per_m_K2_s": {"300 K": 25, "600 K": 61, "900 K": 91}, "doping_at_that_power_factor_per_cm3": {"300 K": 3e+20, "600 K": 5e+20, "900 K": 7e+20}, "seebeck_coefficient_at_that_power_factor_microvolt_per_K": {"300 K": 126, "600 K": 150, "900 K": 164}, "gap_of_these_bands_eV": 1.53}, "structure": {"origin_choice": 2, "cell": {"a": 3.938, "c": 8.88}, "sites": [["Y", "2c", 0.25, 0.25, 0.3783], ["Zn", "2a", 0.75, 0.25, 0], ["As", "2c", 0.25, 0.25, 0.8197], ["O", "2b", 0.75, 0.25, 0.5]], "relaxed_in": "r²SCAN", "starting_structure": "a calculated one from the Materials Project"}, "ground_state": {"method": "r²SCAN", "program": "dft", "energy_above_hull_meV_per_atom": 0, "magnetic_order": "none"}, "notes_on_the_results": {"notes": ["The bands have a gap of 1.53 eV, against a gap of 1.61 eV without spin–orbit coupling.", "Within 0.3 eV of their top, the valence bands have maxima at Γ (one valley) and at Γ (one valley, 0.15 eV lower).", "The sums count the calculated bands' states within 1.2 eV of the band edges, with BoltzTraP2's limit on the Fermi function's argument (fd._FD_XMAX) set to 60. For the second set, our script finds the mean squared velocity at each energy in bins of 0.005 meV, on up to eight randomly shifted k-meshes.", "BoltzTraP2 interpolated the bands from 1,083 k-points that symmetry leaves distinct, and misses further points near the edges by about 2 meV. The crystal's lattice planes lie up to 8.9 Å apart, so each k-point near a band edge was put on a line of 12 across the zone, at right angles to those planes. As a check, the sums were repeated with lines of half as many, and with a Fourier series that is smoother from one line to the next, each time with other random shifts. That changes the given tables of Seebeck coefficients and conductivities by 1% or less, with a coefficient's size taken as at least 86 μV/K and at most 500.", "The undoped values hang on the gap, and the coefficient above all on the assumption that electrons and holes have the same relaxation time. At 900 K they hold only for a perfect crystal, since a real one's defects can outnumber so few carriers. At 300 and 600 K so few carriers cross the gap that they aren't given."]}, "run_times": {"this_property": ["r²SCAN+SOC single point with band energies, 4 runs (8 atoms, 64 k-points): from 7 s (bands at 40 k-points) to 22 s (bands at 252 k-points) on 16 vCPUs (AMD EPYC), summing to 64 s.", "r²SCAN+SOC single point with band energies, 3 runs (8 atoms, 64 k-points): from 1.9 min (bands at 177 k-points) to 2.9 min (bands at 178 k-points) on 4 vCPUs (Intel Xeon), summing to 7.6 min.", "BoltzTraP2, band interpolation and Boltzmann transport, 3 runs (8 atoms, 7 bands): from 21 s to 48 s (both of those: 1,083 irreducible k-points) on 4 vCPUs (AMD EPYC), summing to 1.7 min.", "BoltzTraP2, band interpolation and search for valleys (8 atoms, 7 bands, 556 irreducible k-points): 18 s on 4 vCPUs (Intel Xeon).", "Together these used 55 vCPU-minutes."]}}